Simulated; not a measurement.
{"formula": "MgAuGa5", "space_group": "P4/mmm", "property": "plasma frequency and Fermi velocity", "method": {"name": "r²SCAN", "program": "The DFT code and BoltzTraP2 26.3.1", "known_error": "In our tests on 28 metals, its plasma frequencies missed the measured ones by 13% in the median and were mostly too high, most of all in the magnets Fe and FeSn, at 1.7 and 2.6 times the measured."}, "notes": ["BoltzTraP2 interpolated the bands from 952 irreducible k-points. The sums over the Fermi surface are at 300 K, without spin–orbit coupling. The plasma frequency is Drude's, unscreened. All electrons are taken to have one mean free path λ, which isn't calculated. Correlations that make electrons heavier are left out."], "values": {"plasma_frequency_eV": 7.77, "rms_fermi_velocity_1e5_m_per_s": 11.0, "resistivity_times_mean_free_path_1e-16_ohm_m2": 9.5, "lowest_plasma_frequency_eV": 7.54, "highest_plasma_frequency_eV": 7.89, "resistivity_times_mean_free_path_along_best_axis_1e-16_ohm_m2": 9.42, "resistivity_times_mean_free_path_along_worst_axis_1e-16_ohm_m2": 9.66}, "structure": {"cell": {"a": 4.379, "c": 6.782}, "sites": [["Mg", "1a", 0, 0, 0], ["Au", "1b", 0, 0, 0.5], ["Ga", "1c", 0.5, 0.5, 0], ["Ga", "4i", 0, 0.5, 0.2754]], "relaxed_in": "r²SCAN", "starting_structure": "a calculated one from the Alexandria database"}, "ground_state": {"method": "r²SCAN", "program": "dft", "energy_above_hull_meV_per_atom": 148, "magnetic_order": "none"}, "notes_on_the_results": {"notes": ["The plasma frequency is 7.89 eV in the ab plane and 7.54 along c, with a root mean square of 7.77. On their own k-mesh, these sums have 0.35 states per eV and atom at the Fermi level.", "The resistivity times λ is 9.42 × 10⁻¹⁶ Ω m² in the ab plane and 9.66 along c, with a harmonic mean of 9.50."]}, "run_times": {"this_property": ["r²SCAN single point with band energies, 2 runs (7 atoms, 384 k-points): 11 s (bands at 72 k-points) and 11 s (bands at 160 k-points) on 4 vCPUs (AMD EPYC).", "r²SCAN single point with band energies, 5 runs (7 atoms, 384 k-points): from 10 s (bands at 320 k-points) to 11 s (bands at 952 k-points) on 16 vCPUs (AMD EPYC), summing to 51 s.", "BoltzTraP2, band interpolation and Boltzmann transport, 4 runs (7 atoms, 5 bands): from 11 s (72 irreducible k-points) to 14 s (952 irreducible k-points) on 4 vCPUs (AMD EPYC), summing to 48 s.", "Together these used 18 vCPU-minutes."]}}